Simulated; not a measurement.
{"formula": "KF", "space_group": "Fm-3m", "property": "Seebeck coefficient against doping and temperature", "of": {"carriers": "holes"}, "method": {"name": "Boltzmann equation at a constant relaxation time, on r²SCAN's bands with spin–orbit coupling", "program": "Our DFT code and BoltzTraP2 26.3.1", "known_error": "In our only tests with gaps over 1 eV in r²SCAN, on three oxides and TiCoSb, whose gaps reach 2.2 eV, it fell short of all 14 measured coefficients, typically by a third."}, "notes": ["BoltzTraP2 interpolated the bands from 98 k-points that symmetry leaves distinct, and misses further points near the edges by about 1 meV.", "Each mass is that of one parabolic band with as many holes and the same conductivity or Seebeck coefficient.", "While one sign of carrier conducts, the coefficient depends on how the relaxation time changes with energy, and not on its length. The second set of values has scattering in proportion to the density of states, which in doped crystals missed measurements by more, nearly always falling short, and sometimes had the wrong sign.", "Doping only moves the Fermi level in the static crystal's bands, which is crude at 10²¹ per cm³. Phonon drag and polarons are left out, and whether the crystal can be so doped or so heated isn't calculated.", "The remaining notes are on the crystal's structure and ground state.", "The gap of a halide in r²SCAN is typically 25 to 35% too narrow, by our tests."], "caution": "Some of these results are doubtful; see the notes after them.", "structure": {"cell": {"a": 5.318}, "sites": [["K", "4a", 0, 0, 0], ["F", "4b", 0.5, 0.5, 0.5]], "relaxed_in": "r²SCAN", "starting_structure": "a measured one from the Crystallography Open Database"}, "values": {"net_doping_per_cm3": [1e+18, 1e+19, 1e+20, 1e+21], "seebeck_coefficient_microvolt_per_K": {"300 K": [894, 696, 498, 307], "600 K": [972, 774, 576, 378], "900 K": [998, 800, 601, 403]}, "seebeck_coefficient_with_scattering_by_density_of_states_microvolt_per_K": {"300 K": [775, 576, 380, 199], "600 K": [910, 712, 514, 320], "900 K": [972, 774, 576, 378]}, "conductivity_over_relaxation_time_1e18_per_ohm_m_s": {"300 K": [0.0044, 0.044, 0.44, 4.3], "600 K": [0.0036, 0.036, 0.36, 3.5], "900 K": [0.0029, 0.029, 0.29, 2.9]}, "fermi_level_below_the_valence_band_top_eV": {"300 K": [-0.19, -0.13, -0.07, -0.01], "600 K": [-0.45, -0.34, -0.22, -0.1], "900 K": [-0.74, -0.56, -0.38, -0.2]}, "conductivity_mass_in_electron_masses": {"300 K": [6.4, 6.4, 6.5, 6.5], "600 K": [7.9, 7.9, 7.9, 8.0], "900 K": [9.8, 9.8, 9.8, 9.8]}, "seebeck_mass_in_electron_masses": {"300 K": [22, 22, 22, 23], "600 K": [20, 20, 20, 20], "900 K": [17, 17, 17, 16]}, "highest_power_factor_over_relaxation_time_1e10_W_per_m_K2_s": {"300 K": 41, "600 K": 50, "900 K": 46}, "doping_at_that_power_factor_per_cm3": {"300 K": 1e+21, "600 K": 1e+21, "900 K": 1e+21}, "seebeck_coefficient_at_that_power_factor_microvolt_per_K": {"300 K": 307, "600 K": 378, "900 K": 403}, "gap_of_these_bands_eV": 6.89}, "ground_state": {"method": "r²SCAN", "program": "our DFT code", "energy_above_hull_meV_per_atom": 0, "magnetic_order": "none"}, "notes_on_the_results": {"notes": ["The holes are so heavy that they may hop rather than move in bands, which the calculation assumes.", "The bands have a gap of 6.89 eV, against a gap of 6.91 eV without spin–orbit coupling.", "Within 0.3 eV of their top, the valence bands have maxima at Γ (one valley, shared by 2 bands), at Γ (one valley, 0.06 eV lower), at W (6 valleys, 0.18 eV lower) and at X (3 valleys, 0.21 eV lower). Valleys with a barrier of under 15 meV between them count as one.", "The highest power factor is sought among the dopings of 10¹⁷ to 10²¹ per cm³ that give the coefficient the carriers' own sign, and leave the Fermi level within 0.5 eV of the gap. At 300, 600 and 900 K it is still rising at one of those limits.", "The remaining notes are on the crystal's structure and ground state.", "Only estimates put some other structures of this formula higher, so one may still be lower. They rest partly on a stored DFT result in ABINIT's r²SCAN, shifted by a fit to the scale of our DFT code's r²SCAN, and partly on a structure that a learned potential relaxed, and DFT didn't."]}, "run_times": {"this_property": ["Our DFT code, r²SCAN+SOC single point with band energies, 3 runs (2 atoms, 6×6×6 k-mesh): from 5 s (bands at 45 k-points) to 6 s (bands at 73 k-points) on 4 vCPUs, summing to 16 s.", "BoltzTraP2, band interpolation and Boltzmann transport (2 atoms, 4 bands, 98 irreducible k-points): 8 s on 4 vCPUs (AMD EPYC).", "BoltzTraP2, band interpolation and search for valleys (2 atoms, 4 bands, 98 irreducible k-points): 4 s on 4 vCPUs (AMD EPYC).", "Together these used 1.9 vCPU-minutes."]}}